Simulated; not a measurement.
{"material": "amorphous Zn₀.₉Ti₀.₁O₁.₁ on monolayer MoS₂", "family": "amorphous insulators on monolayer channels", "design": {"channel": "MoS2", "host": "Zn", "guest": "Ti", "share": 0.1, "nitrogen": 0}, "what": "one periodic stack of amorphous Zn₀.₉Ti₀.₁O₁.₁ and monolayer MoS₂, with two interfaces", "formula": "Mo12Ti7Zn63H8O81S24", "method": "A stack is periodic, with one perfect trigonal prismatic sheet of 12 formula units between the two faces of a film of the insulator. The film was melted and quenched alone by the learned potential PET-MAD, with every mass set to 25 u, and four hydrogens on each face, which extra anions balance (two H₂O in an oxide). Restraints kept it within 21 Å, the anions apart, and each hydrogen on an anion near its face. That potential, with D3's dispersion, laid the sheet on the film and set the stack's height. Then r²SCAN+rVV10 relaxed its atoms for up to about eight steps at Γ, and r²SCAN at one other k-point lined up the sheet and the film's middle by the potentials at their atoms. The insulator's edges are medians over 6 cells of the glass alone, which PET-MAD quenched and r²SCAN relaxed. They are from PBE0 with 1/ε∞ of exact exchange, in one snapshot of PET-MAD's zero-point and 300 K vibrations. The sheet is cut from the 2H crystal, as r²SCAN+rVV10 relaxes that. Its edges are the free sheet's in HSE06, each moved as spin–orbit coupling moves r²SCAN's. The code is our DFT code, but for the crystal, the spin–orbit shifts and the glass's ε∞, which are VASP's.", "check_against_measurements": {"summary": "This method failed its check, against 20 barriers for holes by photoemission on MoS₂ and WS₂ of one or more layers. A change of insulator was 1.31 eV off (root mean square), where 0.5 was allowed and predicting no change gives 1.28. The values were 1.0 eV off, and the worst, one each of TiO₂ and ZnO, 2.5 eV. Three changes of channel on silica were 0.95 eV off, against 0.57. Six conduction edges by internal photoemission were from 0.4 eV too low to 1.4 eV too high. These figures are from before hydrogen was tethered to the anions in the melt. The channel's gap, which the barrier for electrons subtracts, is unchecked, as are the density, the permittivity and the bonds.", "properties": {}}, "caveats": ["The barriers rest on the dipoles of the film's faces, which the potential and the assumed amount of hydrogen set, and the standard errors leave that out. The potential feels no long-range field, and nothing keeps a film unpolarised. So a stack's barriers are for the film's middle, between faces whose own can differ by 2 eV. An insulator that is grown on a sheet may meet it quite differently, and its screening of the sheet's gap isn't included.", "A stack has a gap if r²SCAN gives it over 0.3 eV at its one k-point. The others are averaged in, and the mean is unsound if they are the majority.", "By our own rule, a cell is partly crystallised if its cations' strongest Bragg peak is over half a perfect crystal's. Glassy ones have 0.15 to 0.4 of it, and some lie between.", "The hybrid's gaps of these glasses can miss those of real films by about 2 eV either way. Silica's is 9.9 eV against a measured 8.9 (Afanas'ev and Stesmans, 2000).", "The quick quench leaves defects in some films, such as molecules of water, or silicon with under four anions."], "against_photoemission": "This very pair wasn't compared. In the check's ZnO on multilayer MoS₂, the barrier for holes is 2.50 eV below one group's measured value. This design may miss by another amount.", "this_stack": {"electron_barrier_ev": 0.709, "hole_barrier_ev": 0.585, "r2scan_gap_at_one_k_point_ev": 1.508}, "mean_of_all_stacks": {"electron_barrier_ev": 0.715, "hole_barrier_ev": 0.578, "percent_with_a_gap": 100.0}, "partly_crystallised": false, "strongest_bragg_peak_of_the_cations": 0.183, "closest_pair_across_without_hydrogen": {"atoms": "S–O", "angstrom": 2.83}, "hydrogens_on_no_anion": 0, "oxygens_with_two_or_more_hydrogens": 1, "quench_ps": 15.9, "structure_from_learned_potential": {"lattice_angstrom": [[11.0, 0.0, 0.0], [-5.5, 9.526, 0.0], [0.0, 0.0, 26.035]], "sites_fractional": [["Mo", 0.1748, 0.6638, 0.0527], ["S", 0.8413, 0.3307, 0.9939], ["S", 0.8406, 0.3296, 0.1121], ["Mo", 0.3414, 0.9972, 0.0526], ["S", 0.008, 0.6617, 0.9925], ["S", 0.0093, 0.6644, 0.1126], ["Mo", 0.1751, 0.1631, 0.0529], ["S", 0.8424, 0.83, 0.9921], ["S", 0.8457, 0.8308, 0.1093], ["Mo", 0.3424, 0.4974, 0.0528], ["S", 0.0089, 0.1646, 0.9928], ["S", 0.0067, 0.1628, 0.1122], ["Mo", 0.5065, 0.829, 0.0529], ["S", 0.176, 0.4977, 0.9933], ["S", 0.1762, 0.498, 0.1122], ["Mo", 0.5075, 0.3296, 0.0534], ["S", 0.1767, 0.998, 0.9922], ["S", 0.1749, 0.9961, 0.1121], ["Mo", 0.6743, 0.6636, 0.0523], ["S", 0.3421, 0.3304, 0.9932], ["S", 0.3412, 0.3309, 0.1131], ["Mo", 0.8415, 0.9972, 0.0517], ["S", 0.5075, 0.6636, 0.9925], ["S", 0.5094, 0.6645, 0.1125], ["Mo", 0.6731, 0.1627, 0.0526], ["S", 0.3409, 0.8305, 0.9929], ["S", 0.341, 0.8306, 0.1126], ["Mo", 0.8419, 0.498, 0.0533], ["S", 0.5081, 0.1644, 0.9932], ["S", 0.5075, 0.1629, 0.1127], ["Mo", 0.0115, 0.8301, 0.0515], ["S", 0.6734, 0.4969, 0.9944], ["S", 0.6744, 0.4981, 0.1129], ["Mo", 0.009, 0.3307, 0.0527], ["S", 0.6711, 0.9944, 0.9934], ["S", 0.6749, 0.997, 0.112], ["Zn", 0.999, 0.3185, 0.2845], ["Zn", 0.1878, 0.2925, 0.5374], ["O", 0.1628, 0.9008, 0.8083], ["O", 0.0294, 0.0965, 0.5248], ["O", 0.6856, 0.7739, 0.3882], ["O", 0.7817, 0.9475, 0.4859], ["Zn", 0.9302, 0.2289, 0.7655], ["Zn", 0.6509, 0.4522, 0.6585], ["Zn", 0.6616, 0.5913, 0.3643], ["O", 0.4877, 0.0129, 0.8494], ["Ti", 0.8588, 0.0692, 0.5579], ["Zn", 0.9707, 0.7647, 0.7883], ["O", 0.3865, 0.1732, 0.8815], ["Zn", 0.6704, 0.1636, 0.4778], ["O", 0.6095, 0.285, 0.5097], ["Zn", 0.2831, 0.6205, 0.2644], ["Zn", 0.4219, 0.9936, 0.4089], ["Zn", 0.0743, 0.6966, 0.5839], ["Zn", 0.9356, 0.1186, 0.8648], ["Zn", 0.2257, 0.0451, 0.6071], ["Zn", 0.8727, 0.3774, 0.6574], ["Zn", 0.3489, 0.9586, 0.5251], ["Zn", 0.8808, 0.8042, 0.3005], ["O", 0.6745, 0.8607, 0.7175], ["Zn", 0.9369, 0.5769, 0.3587], ["Zn", 0.2454, 0.6594, 0.4066], ["O", 0.7974, 0.4581, 0.2366], ["O", 0.4649, 0.5705, 0.7447], ["Zn", 0.2221, 0.0763, 0.8386], ["Zn", 0.0506, 0.0966, 0.3464], ["Zn", 0.2489, 0.3321, 0.8203], ["O", 0.0548, 0.5696, 0.6432], ["Zn", 0.9044, 0.5872, 0.4644], ["O", 0.2176, 0.3949, 0.6664], ["O", 0.9423, 0.1772, 0.3804], ["O", 0.312, 0.0371, 0.2975], ["Zn", 0.451, 0.256, 0.7514], ["Zn", 0.1004, 0.8694, 0.4162], ["O", 0.9929, 0.8261, 0.7092], ["O", 0.7826, 0.7146, 0.797], ["Ti", 0.4013, 0.208, 0.3208], ["Zn", 0.7378, 0.0249, 0.6743], ["O", 0.8025, 0.1617, 0.2852], ["O", 0.6141, 0.5287, 0.5343], ["O", 0.2046, 0.4768, 0.5554], ["O", 0.9432, 0.7778, 0.4688], ["Zn", 0.103, 0.5404, 0.8167], ["Zn", 0.9629, 0.1068, 0.4521], ["Zn", 0.3953, 0.504, 0.4484], ["O", 0.1645, 0.6971, 0.2643], ["O", 0.053, 0.8639, 0.5892], ["O", 0.8259, 0.9604, 0.6157], ["O", 0.0005, 0.7684, 0.3429], ["Zn", 0.5291, 0.3633, 0.8666], ["Zn", 0.7566, 0.8738, 0.7903], ["Zn", 0.6317, 0.3254, 0.3997], ["O", 0.3999, 0.6793, 0.4549], ["O", 0.5185, 0.1178, 0.7365], ["O", 0.1259, 0.385, 0.7837], ["Ti", 0.4581, 0.0907, 0.6697], ["Zn", 0.9519, 0.8989, 0.6475], ["O", 0.0705, 0.0341, 0.4135], ["O", 0.5224, 0.7678, 0.5553], ["Zn", 0.9921, 0.5643, 0.2376], ["O", 0.7129, 0.0978, 0.5427], ["O", 0.8812, 0.2193, 0.6922], ["O", 0.8045, 0.4819, 0.7012], ["O", 0.9127, 0.061, 0.7955], ["O", 0.2605, 0.1894, 0.7724], ["Zn", 0.2178, 0.5482, 0.6276], ["Ti", 0.2904, 0.4281, 0.3509], ["O", 0.9937, 0.5982, 0.7772], ["O", 0.9346, 0.4114, 0.3357], ["Zn", 0.5792, 0.87, 0.489], ["O", 0.9735, 0.2948, 0.4763], ["Ti", 0.5445, 0.6927, 0.6911], ["O", 0.7943, 0.1288, 0.8993], ["O", 0.2467, 0.8329, 0.3882], ["O", 0.73, 0.8559, 0.2063], ["O", 0.3609, 0.6506, 0.3428], ["O", 0.3987, 0.5779, 0.2228], ["Zn", 0.0542, 0.9301, 0.5192], ["O", 0.4689, 0.2809, 0.6749], ["Zn", 0.3241, 0.6554, 0.5241], ["O", 0.6174, 0.8162, 0.8468], ["Zn", 0.198, 0.8404, 0.3137], ["O", 0.7115, 0.3999, 0.8905], ["O", 0.2912, 0.684, 0.8304], ["Zn", 0.8217, 0.3093, 0.8791], ["Zn", 0.7858, 0.994, 0.259], ["Zn", 0.6241, 0.9702, 0.8786], ["O", 0.2734, 0.7764, 0.5628], ["Zn", 0.7435, 0.4633, 0.5472], ["O", 0.1177, 0.1017, 0.6622], ["Zn", 0.4621, 0.3261, 0.5279], ["O", 0.6051, 0.3011, 0.3227], ["O", 0.2527, 0.2403, 0.3453], ["Zn", 0.6108, 0.1337, 0.7982], ["Zn", 0.3047, 0.3768, 0.2322], ["Zn", 0.7625, 0.3148, 0.2869], ["O", 0.4373, 0.3322, 0.2626], ["O", 0.601, 0.3858, 0.7933], ["O", 0.1679, 0.1622, 0.2214], ["O", 0.8001, 0.2764, 0.8017], ["O", 0.0363, 0.5512, 0.424], ["Ti", 0.9727, 0.3548, 0.411], ["O", 0.4011, 0.6958, 0.6577], ["Zn", 0.6335, 0.454, 0.2602], ["O", 0.4926, 0.9817, 0.476], ["O", 0.1809, 0.4265, 0.4016], ["Zn", 0.8049, 0.8149, 0.445], ["O", 0.0227, 0.4349, 0.8798], ["Zn", 0.5915, 0.6512, 0.576], ["Zn", 0.2664, 0.4629, 0.7336], ["O", 0.7651, 0.5257, 0.4048], ["O", 0.9603, 0.247, 0.5883], ["Zn", 0.0016, 0.4034, 0.5395], ["O", 0.9441, 0.5439, 0.5341], ["O", 0.025, 0.4084, 0.2165], ["O", 0.2787, 0.9762, 0.6792], ["Zn", 0.7483, 0.1174, 0.3591], ["Zn", 0.9962, 0.6511, 0.7005], ["O", 0.197, 0.4074, 0.2888], ["Zn", 0.6008, 0.5631, 0.7945], ["O", 0.7224, 0.3568, 0.6111], ["O", 0.4315, 0.1747, 0.3969], ["O", 0.6063, 0.8442, 0.2914], ["Zn", 0.0341, 0.219, 0.654], ["Zn", 0.4402, 0.6546, 0.846], ["Zn", 0.3148, 0.2971, 0.6488], ["Zn", 0.7963, 0.4424, 0.7741], ["Ti", 0.5463, 0.7964, 0.3545], ["O", 0.699, 0.6407, 0.29], ["O", 0.3224, 0.3266, 0.4784], ["O", 0.6159, 0.6103, 0.6471], ["O", 0.3075, 0.2462, 0.5782], ["Zn", 0.2717, 0.1583, 0.4382], ["O", 0.5688, 0.9621, 0.3764], ["Zn", 0.1577, 0.0157, 0.7265], ["O", 0.1345, 0.1809, 0.8736], ["O", 0.4146, 0.0697, 0.5904], ["O", 0.9576, 0.9971, 0.2854], ["O", 0.761, 0.2538, 0.4146], ["O", 0.2287, 0.9915, 0.4821], ["Zn", 0.4488, 0.8508, 0.6068], ["Zn", 0.3092, 0.861, 0.825], ["O", 0.4313, 0.472, 0.8478], ["Zn", 0.615, 0.1786, 0.5772], ["Zn", 0.5855, 0.693, 0.2426], ["O", 0.5733, 0.0174, 0.6459], ["O", 0.4647, 0.4844, 0.3796], ["H", 0.8011, 0.8541, 0.1853], ["H", 0.0859, 0.102, 0.2443], ["H", 0.9518, 0.3538, 0.1921], ["H", 0.2301, 0.1247, 0.2271], ["H", 0.0664, 0.4859, 0.9107], ["H", 0.4334, 0.1168, 0.8781], ["H", 0.7532, 0.4705, 0.9167], ["H", 0.1741, 0.2085, 0.9076]]}, "structure_after_r2scan": {"lattice_angstrom": [[11.0, 0.0, 0.0], [-5.5, 9.526, 0.0], [0.0, 0.0, 26.035]], "sites_fractional": [["Mo", 0.1768, 0.6651, 0.0526], ["S", 0.8431, 0.3321, 0.9933], ["S", 0.8423, 0.3314, 0.1121], ["Mo", 0.3441, 0.9994, 0.0522], ["S", 0.01, 0.6637, 0.992], ["S", 0.0104, 0.6659, 0.1125], ["Mo", 0.1763, 0.1651, 0.0526], ["S", 0.8436, 0.8323, 0.9915], ["S", 0.8476, 0.833, 0.1101], ["Mo", 0.3445, 0.4995, 0.0527], ["S", 0.0097, 0.166, 0.9925], ["S", 0.009, 0.1649, 0.1125], ["Mo", 0.5093, 0.831, 0.0532], ["S", 0.178, 0.499, 0.9929], ["S", 0.1781, 0.4993, 0.1127], ["Mo", 0.5102, 0.332, 0.0529], ["S", 0.1784, 0.0001, 0.9917], ["S", 0.1769, 0.9981, 0.1119], ["Mo", 0.6766, 0.6661, 0.0524], ["S", 0.3439, 0.3324, 0.9927], ["S", 0.3428, 0.332, 0.1129], ["Mo", 0.843, 0.999, 0.0518], ["S", 0.5098, 0.6658, 0.9923], ["S", 0.511, 0.6655, 0.1128], ["Mo", 0.6758, 0.1644, 0.0524], ["S", 0.3436, 0.8317, 0.9925], ["S", 0.3426, 0.8322, 0.1128], ["Mo", 0.8429, 0.4992, 0.0528], ["S", 0.5112, 0.1663, 0.9924], ["S", 0.5099, 0.165, 0.1128], ["Mo", 0.0121, 0.8322, 0.0512], ["S", 0.6758, 0.5, 0.9935], ["S", 0.6764, 0.4997, 0.1131], ["Mo", 0.0105, 0.3324, 0.0526], ["S", 0.673, 0.9957, 0.9929], ["S", 0.6771, 0.9988, 0.1126], ["Zn", 0.9954, 0.3126, 0.2853], ["Zn", 0.1879, 0.2902, 0.538], ["O", 0.1692, 0.9091, 0.8036], ["O", 0.0273, 0.0961, 0.5249], ["O", 0.6851, 0.773, 0.3868], ["O", 0.7801, 0.9466, 0.4853], ["Zn", 0.9359, 0.2322, 0.7657], ["Zn", 0.6509, 0.4503, 0.6578], ["Zn", 0.6579, 0.5878, 0.3647], ["O", 0.4919, 0.0185, 0.8498], ["Ti", 0.8565, 0.0673, 0.5578], ["Zn", 0.9733, 0.7669, 0.7869], ["O", 0.3875, 0.1751, 0.8835], ["Zn", 0.6685, 0.1606, 0.4778], ["O", 0.6088, 0.2841, 0.5092], ["Zn", 0.2813, 0.6187, 0.2655], ["Zn", 0.4194, 0.9916, 0.4091], ["Zn", 0.0738, 0.6955, 0.5837], ["Zn", 0.9372, 0.1156, 0.8636], ["Zn", 0.2254, 0.0424, 0.6074], ["Zn", 0.8731, 0.3755, 0.657], ["Zn", 0.3471, 0.9571, 0.5253], ["Zn", 0.8754, 0.802, 0.3021], ["O", 0.6777, 0.8591, 0.7178], ["Zn", 0.9331, 0.5737, 0.3585], ["Zn", 0.2438, 0.6591, 0.4069], ["O", 0.7935, 0.454, 0.236], ["O", 0.4676, 0.5709, 0.7452], ["Zn", 0.2288, 0.0811, 0.8373], ["Zn", 0.0477, 0.0935, 0.3461], ["Zn", 0.2549, 0.3364, 0.8215], ["O", 0.0551, 0.5678, 0.6429], ["Zn", 0.9034, 0.5853, 0.4643], ["O", 0.2193, 0.3953, 0.6675], ["O", 0.9412, 0.1764, 0.3799], ["O", 0.3046, 0.0356, 0.2968], ["Zn", 0.4527, 0.2586, 0.7514], ["Zn", 0.0982, 0.8672, 0.4166], ["O", 0.9896, 0.8246, 0.709], ["O", 0.7863, 0.7151, 0.8007], ["Ti", 0.397, 0.2057, 0.321], ["Zn", 0.7396, 0.0244, 0.6746], ["O", 0.7981, 0.158, 0.2853], ["O", 0.614, 0.5273, 0.5355], ["O", 0.2037, 0.4741, 0.5556], ["O", 0.9402, 0.7753, 0.4688], ["Zn", 0.11, 0.5504, 0.8155], ["Zn", 0.9614, 0.1063, 0.4519], ["Zn", 0.3898, 0.5008, 0.4489], ["O", 0.1624, 0.6955, 0.2644], ["O", 0.0515, 0.8624, 0.5894], ["O", 0.824, 0.9587, 0.6158], ["O", 0.9967, 0.7652, 0.3429], ["Zn", 0.5319, 0.3648, 0.8672], ["Zn", 0.759, 0.8738, 0.7897], ["Zn", 0.6282, 0.3233, 0.4004], ["O", 0.3981, 0.6779, 0.4547], ["O", 0.5081, 0.1094, 0.7396], ["O", 0.1297, 0.3887, 0.7863], ["Ti", 0.4562, 0.0871, 0.6714], ["Zn", 0.9504, 0.8991, 0.6475], ["O", 0.0688, 0.0321, 0.4134], ["O", 0.5219, 0.7677, 0.5557], ["Zn", 0.9879, 0.5592, 0.2409], ["O", 0.7106, 0.096, 0.5426], ["O", 0.8829, 0.219, 0.6931], ["O", 0.8048, 0.4811, 0.7007], ["O", 0.917, 0.0612, 0.7944], ["O", 0.2636, 0.1961, 0.7726], ["Zn", 0.2197, 0.548, 0.6277], ["Ti", 0.2874, 0.426, 0.3509], ["O", 0.9972, 0.6022, 0.7752], ["O", 0.9308, 0.4081, 0.3353], ["Zn", 0.5774, 0.8681, 0.4889], ["O", 0.9701, 0.2934, 0.4764], ["Ti", 0.5459, 0.692, 0.6909], ["O", 0.8025, 0.1341, 0.9], ["O", 0.244, 0.8317, 0.3879], ["O", 0.7276, 0.8526, 0.205], ["O", 0.3579, 0.648, 0.3426], ["O", 0.3953, 0.5755, 0.222], ["Zn", 0.0498, 0.9281, 0.5195], ["O", 0.4697, 0.2782, 0.6752], ["Zn", 0.3241, 0.6536, 0.5246], ["O", 0.625, 0.8225, 0.8479], ["Zn", 0.1938, 0.8389, 0.3139], ["O", 0.7098, 0.397, 0.8958], ["O", 0.3024, 0.6932, 0.8226], ["Zn", 0.828, 0.3137, 0.8795], ["Zn", 0.7794, 0.9891, 0.2595], ["Zn", 0.6285, 0.9771, 0.878], ["O", 0.2725, 0.7742, 0.5629], ["Zn", 0.7435, 0.4615, 0.5473], ["O", 0.1178, 0.1008, 0.6629], ["Zn", 0.4618, 0.3249, 0.5284], ["O", 0.6017, 0.3006, 0.3229], ["O", 0.2489, 0.2383, 0.3444], ["Zn", 0.6157, 0.1445, 0.7988], ["Zn", 0.3008, 0.3746, 0.2328], ["Zn", 0.7564, 0.3093, 0.2867], ["O", 0.4337, 0.3303, 0.2625], ["O", 0.6047, 0.3853, 0.794], ["O", 0.1656, 0.1591, 0.2206], ["O", 0.8069, 0.281, 0.8026], ["O", 0.0352, 0.5496, 0.4232], ["Ti", 0.97, 0.3532, 0.4112], ["O", 0.4022, 0.696, 0.658], ["Zn", 0.6307, 0.4513, 0.2609], ["O", 0.4898, 0.9789, 0.476], ["O", 0.1785, 0.4222, 0.4021], ["Zn", 0.803, 0.8134, 0.4443], ["O", 0.0166, 0.4721, 0.8808], ["Zn", 0.5943, 0.6538, 0.5761], ["Zn", 0.2675, 0.4647, 0.7346], ["O", 0.763, 0.5236, 0.4049], ["O", 0.9568, 0.2446, 0.5892], ["Zn", 0.0001, 0.4011, 0.5403], ["O", 0.9436, 0.5424, 0.5337], ["O", 0.0164, 0.4008, 0.2167], ["O", 0.2756, 0.9732, 0.6791], ["Zn", 0.7462, 0.1151, 0.3597], ["Zn", 0.9971, 0.652, 0.6988], ["O", 0.1938, 0.4065, 0.2886], ["Zn", 0.605, 0.5636, 0.7942], ["O", 0.7225, 0.3543, 0.6109], ["O", 0.4275, 0.1722, 0.3965], ["O", 0.6004, 0.8404, 0.2908], ["Zn", 0.0357, 0.2195, 0.6539], ["Zn", 0.4479, 0.6611, 0.8418], ["Zn", 0.3146, 0.2949, 0.6496], ["Zn", 0.8011, 0.445, 0.7732], ["Ti", 0.5432, 0.794, 0.3546], ["O", 0.6953, 0.6379, 0.29], ["O", 0.3217, 0.3245, 0.4789], ["O", 0.6168, 0.609, 0.6473], ["O", 0.3071, 0.243, 0.579], ["Zn", 0.2692, 0.1555, 0.4391], ["O", 0.5664, 0.9599, 0.3764], ["Zn", 0.158, 0.014, 0.7274], ["O", 0.1365, 0.1815, 0.8739], ["O", 0.4136, 0.0634, 0.5915], ["O", 0.9523, 0.994, 0.2852], ["O", 0.7585, 0.2519, 0.4147], ["O", 0.2255, 0.9891, 0.4828], ["Zn", 0.4486, 0.852, 0.6072], ["Zn", 0.3195, 0.871, 0.8187], ["O", 0.4374, 0.4768, 0.8487], ["Zn", 0.6125, 0.1769, 0.5774], ["Zn", 0.5816, 0.6898, 0.243], ["O", 0.5733, 0.0166, 0.6479], ["O", 0.4607, 0.4817, 0.38], ["H", 0.8063, 0.8472, 0.1915], ["H", 0.0814, 0.0999, 0.2426], ["H", 0.9355, 0.3474, 0.195], ["H", 0.2282, 0.1239, 0.2297], ["H", 0.0775, 0.4916, 0.9099], ["H", 0.434, 0.1181, 0.8802], ["H", 0.7765, 0.4958, 0.8996], ["H", 0.1749, 0.2045, 0.9083]]}, "definitions": "The barrier for holes is the channel's valence edge less the insulator's, and that for electrons is the insulator's conduction edge less the channel's. By our own rule, the glass's valence edge passes over one filled level for every 20 anions, which in oxides usually puts it 0.2 to 0.7 eV under the highest, and with nitrogen can put it further. Its conduction edge passes over up to as many empty levels that are spread over fewer than ten atoms.", "run_times": ["r²SCAN and HSE06 on the channel in our DFT code, 2 runs (3 to 12 atoms): 8 to 30 s each on 16 vCPUs (AMD EPYC, Intel Xeon).", "melt, quench and vibrations of the glass with PET-MAD, 6 runs (134 atoms): 3,195 to 3,720 s each on 4 vCPUs (AMD EPYC).", "r²SCAN relaxation of the glass in our DFT code, 6 runs (134 atoms): 201 to 1,244 s each on 16 vCPUs (AMD EPYC).", "levels of the glass in our DFT code, once with HSE06 and twice with dielectric-dependent PBE0, 6 runs (134 atoms): 561 to 861 s each on 16 vCPUs (AMD EPYC).", "melt and quench of the film with PET-MAD, 16 runs (159 atoms): 2,853 to 3,255 s each on 4 vCPUs (AMD EPYC).", "relaxation of the sheet on the film with PET-MAD and D3, 16 runs (195 atoms): 641 to 997 s each on 4 vCPUs (AMD EPYC).", "r²SCAN+rVV10 relaxation of the stack in our DFT code, 16 runs (195 atoms): 71 to 270 s each on 16 vCPUs (AMD EPYC, Intel Xeon)."]}